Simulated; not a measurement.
{"material": "amorphous Si₀.₆Zr₀.₄O₂ on Ge", "family": "amorphous insulators on silicon, germanium and other cubic channels", "design": {"channel": "Ge", "host": "Si", "guest": "Zr", "share": 0.4, "nitrogen": 0}, "what": "one periodic stack of amorphous Si₀.₆Zr₀.₄O₂ and Ge(001), with two interfaces", "formula": "Zr18Ge88O106Si27", "method": "A stack is periodic, with two abrupt interfaces on Ge(001), and has no native oxide, interlayer, hydrogen or fixed charge. The insulator has just enough extra anions to take the electrons of the faces' cut bonds. The insulator was melted and quenched between the faces by the learned potential PET-MAD, with every mass set to 25 u, under restraints that keep the channel whole, its back bonds free of anions, the anions apart and the film unpolarised. Then r²SCAN relaxed it for up to about eight steps at one k-point, with the channel's inner planes held, and lined up the two sides by the potentials at their atoms. The insulator's edges are medians over 6 cells of the glass alone, which PET-MAD quenched and r²SCAN relaxed. They are from PBE0 with 1/ε∞ of exact exchange, in one snapshot of PET-MAD's zero-point and 300 K vibrations. The channel's edges are HSE06's at r²SCAN's lattice, with the valence edge raised as spin–orbit coupling raises r²SCAN's. The code is our DFT code, but for the channel's lattice and spin–orbit shift and the glass's ε∞, which are VASP's.", "check_against_measurements": {"summary": "This method failed its check, against internal photoemission from one group on 12 channels and photoemission from seven groups on silicon. Between channels, a change in the insulator's conduction edge over the channel's valence edge was 0.68 eV off (root mean square), where 0.5 was allowed and predicting no change gives 0.70. A change of insulator was 0.69 eV off for electrons, against 0.64, and 0.87 for holes, against 0.92. Without silica, both were about twice as far off as predicting no change. Against internal photoemission, the conduction edges of insulators other than silica lay 0.5 eV too low on silicon, on average, and 0.5 eV too high on germanium. Barriers for holes were 0.7 eV too high on average, and Al₂O₃'s and HfO₂'s on silicon 0.9 to 2.3 eV too high. Nine of the alloy channels weren't compared, SiGe among them. The channel's gap, which the barrier for electrons subtracts, is unchecked, as are the density, the permittivity and the bonds.", "properties": {}}, "caveats": ["The potential feels no long-range field, and it sets where the ions near the interface end up, and so the interface's dipole. Melting eight pairs again in r²SCAN moved their mean barriers by up to 0.7 eV, and the standard errors leave that out.", "A stack has a gap if r²SCAN gives it over 0.3 eV at its one k-point. The others are averaged in, and the mean is unsound if they are the majority.", "By our own rule, a cell is partly crystallised if its cations' strongest Bragg peak is over half a perfect crystal's. Glassy ones have 0.15 to 0.4 of it, and some lie between.", "The hybrid's gaps of these glasses can miss those of real films by about 2 eV either way. Silica's is 9.9 eV against a measured 8.9 (Afanas'ev and Stesmans, 2000)."], "this_stack": {"electron_barrier_ev": 2.924, "hole_barrier_ev": 4.212, "r2scan_gap_at_one_k_point_ev": 0.871}, "mean_of_all_stacks": {"electron_barrier_ev": 3.437, "hole_barrier_ev": 3.695, "percent_with_a_gap": 70.0}, "partly_crystallised": false, "strongest_bragg_peak_of_the_cations": 0.156, "mean_atom_of_the_channel_faces": {"bonds_to_insulator_anions": 2.062, "bonds_to_insulator_cations": 0.0, "bonds_along_the_face": 0.0, "share_with_under_four_bonds": 0.0}, "largest_force_left_ev_angstrom": 0.217, "quench_ps": 13.8, "structure_from_learned_potential": {"lattice_angstrom": [[11.361, 0.0, 0.0], [0.0, 11.361, 0.0], [0.0, 0.0, 33.949]], "sites_fractional": [["Ge", 0.0394, 0.0247, 0.4191], ["Ge", 0.2224, 0.2528, 0.4125], ["Ge", 0.9743, 0.4879, 0.419], ["Ge", 0.2794, 0.7645, 0.4165], ["Ge", 0.4809, 0.9955, 0.4083], ["Ge", 0.7806, 0.265, 0.4268], ["Ge", 0.5292, 0.5081, 0.4194], ["Ge", 0.7182, 0.7416, 0.4255], ["Ge", 0.1079, 0.3837, 0.373], ["Ge", 0.3679, 0.1407, 0.373], ["Ge", 0.1288, 0.8718, 0.3774], ["Ge", 0.3821, 0.6144, 0.3776], ["Ge", 0.6381, 0.3684, 0.3793], ["Ge", 0.8803, 0.1231, 0.3808], ["Ge", 0.6276, 0.8741, 0.3761], ["Ge", 0.8643, 0.6351, 0.3813], ["Ge", 0.9935, 0.2472, 0.3342], ["Ge", 0.2493, 0.0007, 0.3344], ["Ge", 0.9966, 0.7493, 0.3373], ["Ge", 0.249, 0.5003, 0.3354], ["Ge", 0.5056, 0.2558, 0.3352], ["Ge", 0.7538, 0.0016, 0.3368], ["Ge", 0.5003, 0.7481, 0.3351], ["Ge", 0.7528, 0.5027, 0.3364], ["Ge", 0.125, 0.125, 0.2928], ["Ge", 0.375, 0.375, 0.2928], ["Ge", 0.125, 0.625, 0.2928], ["Ge", 0.375, 0.875, 0.2928], ["Ge", 0.625, 0.125, 0.2928], ["Ge", 0.875, 0.375, 0.2928], ["Ge", 0.625, 0.625, 0.2928], ["Ge", 0.875, 0.875, 0.2928], ["Ge", 0.0, 0.0, 0.251], ["Ge", 0.25, 0.25, 0.251], ["Ge", 0.0, 0.5, 0.251], ["Ge", 0.25, 0.75, 0.251], ["Ge", 0.5, 0.0, 0.251], ["Ge", 0.75, 0.25, 0.251], ["Ge", 0.5, 0.5, 0.251], ["Ge", 0.75, 0.75, 0.251], ["Ge", 0.125, 0.375, 0.2091], ["Ge", 0.375, 0.125, 0.2091], ["Ge", 0.125, 0.875, 0.2091], ["Ge", 0.375, 0.625, 0.2091], ["Ge", 0.625, 0.375, 0.2091], ["Ge", 0.875, 0.125, 0.2091], ["Ge", 0.625, 0.875, 0.2091], ["Ge", 0.875, 0.625, 0.2091], ["Ge", 0.0, 0.25, 0.1673], ["Ge", 0.25, 0.0, 0.1673], ["Ge", 0.0, 0.75, 0.1673], ["Ge", 0.25, 0.5, 0.1673], ["Ge", 0.5, 0.25, 0.1673], ["Ge", 0.75, 0.0, 0.1673], ["Ge", 0.5, 0.75, 0.1673], ["Ge", 0.75, 0.5, 0.1673], ["Ge", 0.125, 0.125, 0.1255], ["Ge", 0.375, 0.375, 0.1255], ["Ge", 0.125, 0.625, 0.1255], ["Ge", 0.375, 0.875, 0.1255], ["Ge", 0.625, 0.125, 0.1255], ["Ge", 0.875, 0.375, 0.1255], ["Ge", 0.625, 0.625, 0.1255], ["Ge", 0.875, 0.875, 0.1255], ["Ge", 0.0044, 0.9935, 0.0854], ["Ge", 0.2569, 0.2475, 0.0833], ["Ge", 0.0039, 0.4972, 0.0827], ["Ge", 0.2549, 0.7484, 0.0814], ["Ge", 0.4999, 0.9995, 0.0848], ["Ge", 0.7432, 0.2619, 0.0841], ["Ge", 0.5058, 0.4976, 0.0811], ["Ge", 0.7579, 0.7443, 0.0815], ["Ge", 0.1358, 0.3732, 0.0422], ["Ge", 0.381, 0.1234, 0.0413], ["Ge", 0.1186, 0.8683, 0.041], ["Ge", 0.3967, 0.6311, 0.0383], ["Ge", 0.6305, 0.383, 0.0348], ["Ge", 0.8736, 0.127, 0.0526], ["Ge", 0.6276, 0.8759, 0.045], ["Ge", 0.8877, 0.621, 0.0373], ["Ge", 0.0033, 0.2319, 0.0094], ["Ge", 0.2643, 0.9815, 0.0022], ["Ge", 0.0299, 0.7253, 0.989], ["Ge", 0.2499, 0.517, 0.0016], ["Ge", 0.5252, 0.224, 0.9981], ["Ge", 0.7367, 0.0241, 0.0104], ["Ge", 0.4985, 0.7898, 0.9956], ["Ge", 0.7561, 0.5197, 0.9888], ["O", 0.9166, 0.651, 0.7289], ["Si", 0.9381, 0.1515, 0.7542], ["O", 0.608, 0.3064, 0.6267], ["O", 0.6393, 0.4874, 0.5777], ["O", 0.9055, 0.3388, 0.9878], ["O", 0.3156, 0.74, 0.5411], ["O", 0.5411, 0.7163, 0.7761], ["O", 0.5262, 0.0962, 0.6036], ["O", 0.7887, 0.4042, 0.8201], ["O", 0.9962, 0.351, 0.8402], ["Zr", 0.0142, 0.3042, 0.5596], ["Si", 0.0381, 0.8366, 0.9073], ["Zr", 0.9124, 0.0511, 0.9335], ["O", 0.4681, 0.9026, 0.6437], ["Zr", 0.2228, 0.0688, 0.8991], ["O", 0.1423, 0.7536, 0.8886], ["Si", 0.8647, 0.7905, 0.5807], ["Zr", 0.3732, 0.354, 0.4925], ["Si", 0.4267, 0.9514, 0.6867], ["O", 0.9062, 0.7995, 0.8971], ["O", 0.0403, 0.5612, 0.4593], ["O", 0.1691, 0.4506, 0.8754], ["O", 0.8675, 0.9033, 0.6097], ["Zr", 0.61, 0.1821, 0.6678], ["Si", 0.4233, 0.0599, 0.4943], ["O", 0.1399, 0.2154, 0.8824], ["O", 0.2047, 0.6082, 0.5951], ["O", 0.8306, 0.9626, 0.975], ["O", 0.2486, 0.1831, 0.7567], ["O", 0.2854, 0.3757, 0.802], ["O", 0.3165, 0.6189, 0.8882], ["O", 0.6261, 0.6192, 0.4355], ["O", 0.4383, 0.3636, 0.8811], ["Zr", 0.9701, 0.9862, 0.5213], ["O", 0.8923, 0.3964, 0.5838], ["O", 0.7513, 0.0122, 0.9026], ["Si", 0.1596, 0.0125, 0.6769], ["O", 0.2208, 0.3751, 0.717], ["O", 0.5396, 0.9549, 0.7869], ["O", 0.7956, 0.4533, 0.9388], ["Zr", 0.2697, 0.4502, 0.5893], ["Zr", 0.6484, 0.853, 0.522], ["O", 0.9395, 0.8322, 0.5421], ["O", 0.7449, 0.082, 0.6565], ["O", 0.0486, 0.9792, 0.8975], ["O", 0.4997, 0.4335, 0.4636], ["Zr", 0.806, 0.5444, 0.5706], ["O", 0.7749, 0.0054, 0.5172], ["O", 0.6322, 0.2909, 0.7134], ["O", 0.5239, 0.0808, 0.528], ["Zr", 0.9732, 0.9072, 0.7547], ["O", 0.2684, 0.95, 0.8576], ["O", 0.727, 0.65, 0.9628], ["Zr", 0.6102, 0.8593, 0.8961], ["Zr", 0.8708, 0.968, 0.6648], ["O", 0.5118, 0.0418, 0.4568], ["Si", 0.5472, 0.3944, 0.5956], ["O", 0.9912, 0.6257, 0.9432], ["O", 0.263, 0.3579, 0.448], ["Zr", 0.4308, 0.004, 0.8305], ["O", 0.5052, 0.7842, 0.4968], ["O", 0.2547, 0.4669, 0.9523], ["O", 0.3419, 0.945, 0.5018], ["O", 0.1479, 0.8279, 0.5815], ["Si", 0.799, 0.7355, 0.7247], ["Si", 0.02, 0.6364, 0.7628], ["O", 0.6358, 0.1192, 0.9844], ["O", 0.37, 0.8902, 0.4153], ["O", 0.3892, 0.1361, 0.8922], ["O", 0.284, 0.7381, 0.4674], ["O", 0.9012, 0.5492, 0.8674], ["O", 0.2476, 0.0312, 0.9538], ["O", 0.6209, 0.2762, 0.7924], ["O", 0.8984, 0.6652, 0.6004], ["O", 0.7368, 0.8062, 0.4711], ["Si", 0.9137, 0.466, 0.8296], ["O", 0.4616, 0.8586, 0.7209], ["Si", 0.0766, 0.3386, 0.8787], ["O", 0.0543, 0.9361, 0.6981], ["O", 0.7, 0.1947, 0.5542], ["O", 0.5384, 0.889, 0.5691], ["O", 0.109, 0.0403, 0.5547], ["O", 0.0314, 0.2489, 0.7388], ["Si", 0.3437, 0.2557, 0.782], ["O", 0.3232, 0.9856, 0.589], ["O", 0.6068, 0.4839, 0.7608], ["O", 0.5491, 0.8267, 0.9483], ["Si", 0.7755, 0.1499, 0.5166], ["O", 0.0126, 0.3825, 0.9194], ["O", 0.284, 0.9548, 0.687], ["O", 0.7404, 0.2097, 0.4748], ["O", 0.1453, 0.5912, 0.7458], ["O", 0.0275, 0.1356, 0.9695], ["O", 0.1016, 0.6516, 0.5279], ["O", 0.7607, 0.1742, 0.844], ["O", 0.3996, 0.1664, 0.8123], ["Si", 0.3652, 0.8012, 0.5015], ["O", 0.1534, 0.3185, 0.5932], ["O", 0.8169, 0.8207, 0.6863], ["O", 0.3501, 0.1795, 0.4938], ["Si", 0.5792, 0.3452, 0.7531], ["Zr", 0.1566, 0.5799, 0.921], ["Si", 0.7536, 0.2701, 0.809], ["Si", 0.5636, 0.6114, 0.7441], ["O", 0.5833, 0.0194, 0.8613], ["O", 0.0618, 0.4188, 0.5207], ["Zr", 0.3328, 0.4742, 0.8531], ["O", 0.8358, 0.2264, 0.7739], ["O", 0.0, 0.9686, 0.4654], ["O", 0.7376, 0.7489, 0.5598], ["O", 0.4578, 0.8261, 0.8658], ["O", 0.853, 0.2174, 0.9217], ["Zr", 0.2917, 0.5051, 0.7521], ["O", 0.3243, 0.603, 0.8112], ["Si", 0.4714, 0.2467, 0.9065], ["O", 0.048, 0.8471, 0.9557], ["O", 0.8837, 0.3758, 0.4407], ["O", 0.4353, 0.3282, 0.753], ["O", 0.1345, 0.1407, 0.4348], ["Si", 0.5617, 0.1692, 0.5632], ["Zr", 0.8247, 0.6435, 0.9098], ["Si", 0.0215, 0.5515, 0.5068], ["O", 0.8866, 0.0621, 0.7206], ["O", 0.9723, 0.5395, 0.7941], ["O", 0.4322, 0.5813, 0.7265], ["O", 0.4987, 0.2987, 0.5595], ["O", 0.1733, 0.6511, 0.9821], ["O", 0.3533, 0.8472, 0.795], ["O", 0.6091, 0.2152, 0.8997], ["Si", 0.1809, 0.9654, 0.5881], ["O", 0.1236, 0.0043, 0.6305], ["O", 0.6904, 0.7197, 0.8816], ["Si", 0.4621, 0.9601, 0.6001], ["O", 0.0486, 0.7674, 0.7805], ["Si", 0.19, 0.706, 0.5611], ["O", 0.3617, 0.862, 0.9954], ["Si", 0.682, 0.1133, 0.8777], ["Zr", 0.3041, 0.7622, 0.8482], ["O", 0.9979, 0.0536, 0.784], ["O", 0.1624, 0.1526, 0.6864], ["Si", 0.1661, 0.2454, 0.7231], ["O", 0.6778, 0.6612, 0.7194], ["Si", 0.8885, 0.3424, 0.9403], ["O", 0.8151, 0.8311, 0.7602], ["O", 0.8834, 0.5624, 0.5189], ["O", 0.9161, 0.1714, 0.5279], ["Si", 0.476, 0.8418, 0.7683], ["O", 0.4569, 0.2707, 0.9538], ["O", 0.3109, 0.4523, 0.5344], ["O", 0.4839, 0.0807, 0.6908], ["O", 0.4275, 0.4478, 0.6134]]}, "structure_after_r2scan": {"lattice_angstrom": [[11.361, 0.0, 0.0], [0.0, 11.361, 0.0], [0.0, 0.0, 33.949]], "sites_fractional": [["Ge", 0.0328, 0.0184, 0.4167], ["Ge", 0.2187, 0.2421, 0.4142], ["Ge", 0.9782, 0.4849, 0.417], ["Ge", 0.2779, 0.765, 0.4133], ["Ge", 0.4874, 0.9855, 0.4076], ["Ge", 0.7806, 0.2685, 0.4237], ["Ge", 0.5273, 0.5093, 0.4171], ["Ge", 0.7205, 0.7346, 0.4229], ["Ge", 0.113, 0.377, 0.3731], ["Ge", 0.3731, 0.1379, 0.3759], ["Ge", 0.1277, 0.8712, 0.3758], ["Ge", 0.3803, 0.6142, 0.3766], ["Ge", 0.6365, 0.3696, 0.3782], ["Ge", 0.8785, 0.1224, 0.3799], ["Ge", 0.6306, 0.8679, 0.3744], ["Ge", 0.8681, 0.631, 0.3802], ["Ge", 0.9932, 0.2467, 0.3336], ["Ge", 0.252, 0.0021, 0.3347], ["Ge", 0.9964, 0.7487, 0.3358], ["Ge", 0.2487, 0.4984, 0.3345], ["Ge", 0.504, 0.2542, 0.3348], ["Ge", 0.7531, 0.0009, 0.3354], ["Ge", 0.4987, 0.7463, 0.3339], ["Ge", 0.7527, 0.5022, 0.3354], ["Ge", 0.125, 0.125, 0.2928], ["Ge", 0.375, 0.375, 0.2928], ["Ge", 0.125, 0.625, 0.2928], ["Ge", 0.375, 0.875, 0.2928], ["Ge", 0.625, 0.125, 0.2928], ["Ge", 0.875, 0.375, 0.2928], ["Ge", 0.625, 0.625, 0.2928], ["Ge", 0.875, 0.875, 0.2928], ["Ge", 0.0, 0.0, 0.251], ["Ge", 0.25, 0.25, 0.251], ["Ge", 0.0, 0.5, 0.251], ["Ge", 0.25, 0.75, 0.251], ["Ge", 0.5, 0.0, 0.251], ["Ge", 0.75, 0.25, 0.251], ["Ge", 0.5, 0.5, 0.251], ["Ge", 0.75, 0.75, 0.251], ["Ge", 0.125, 0.375, 0.2091], ["Ge", 0.375, 0.125, 0.2091], ["Ge", 0.125, 0.875, 0.2091], ["Ge", 0.375, 0.625, 0.2091], ["Ge", 0.625, 0.375, 0.2091], ["Ge", 0.875, 0.125, 0.2091], ["Ge", 0.625, 0.875, 0.2091], ["Ge", 0.875, 0.625, 0.2091], ["Ge", 0.0, 0.25, 0.1673], ["Ge", 0.25, 0.0, 0.1673], ["Ge", 0.0, 0.75, 0.1673], ["Ge", 0.25, 0.5, 0.1673], ["Ge", 0.5, 0.25, 0.1673], ["Ge", 0.75, 0.0, 0.1673], ["Ge", 0.5, 0.75, 0.1673], ["Ge", 0.75, 0.5, 0.1673], ["Ge", 0.125, 0.125, 0.1255], ["Ge", 0.375, 0.375, 0.1255], ["Ge", 0.125, 0.625, 0.1255], ["Ge", 0.375, 0.875, 0.1255], ["Ge", 0.625, 0.125, 0.1255], ["Ge", 0.875, 0.375, 0.1255], ["Ge", 0.625, 0.625, 0.1255], ["Ge", 0.875, 0.875, 0.1255], ["Ge", 0.0016, 0.9944, 0.0856], ["Ge", 0.2542, 0.2484, 0.0836], ["Ge", 0.0023, 0.4959, 0.0826], ["Ge", 0.2529, 0.7479, 0.0817], ["Ge", 0.499, 0.9998, 0.0846], ["Ge", 0.7449, 0.2604, 0.0841], ["Ge", 0.5015, 0.4993, 0.0818], ["Ge", 0.7557, 0.7456, 0.0822], ["Ge", 0.1294, 0.3675, 0.0409], ["Ge", 0.3754, 0.1218, 0.0415], ["Ge", 0.1143, 0.8666, 0.042], ["Ge", 0.3881, 0.6268, 0.0372], ["Ge", 0.6234, 0.3806, 0.0366], ["Ge", 0.8714, 0.1244, 0.0503], ["Ge", 0.6256, 0.8749, 0.044], ["Ge", 0.8818, 0.6203, 0.0383], ["Ge", 0.9963, 0.2294, 0.0057], ["Ge", 0.2589, 0.9773, 0.0043], ["Ge", 0.0206, 0.7271, 0.9926], ["Ge", 0.2393, 0.5123, 0.0005], ["Ge", 0.5153, 0.2275, 0.9992], ["Ge", 0.7269, 0.0285, 0.0092], ["Ge", 0.4914, 0.7877, 0.9965], ["Ge", 0.7392, 0.5243, 0.9944], ["O", 0.841, 0.6209, 0.7355], ["Si", 0.8986, 0.1428, 0.7577], ["O", 0.5909, 0.3086, 0.6202], ["O", 0.6132, 0.4912, 0.5709], ["O", 0.8926, 0.3386, 0.9887], ["O", 0.305, 0.7401, 0.5382], ["O", 0.4785, 0.7175, 0.7713], ["O", 0.5201, 0.0962, 0.6012], ["O", 0.7478, 0.4105, 0.8209], ["O", 0.9548, 0.3545, 0.8433], ["Zr", 0.9932, 0.3144, 0.5547], ["Si", 0.0117, 0.8363, 0.9101], ["Zr", 0.885, 0.0653, 0.928], ["O", 0.4397, 0.906, 0.6401], ["Zr", 0.1933, 0.0734, 0.9032], ["O", 0.1078, 0.7516, 0.8876], ["Si", 0.8376, 0.7881, 0.5827], ["Zr", 0.3698, 0.3482, 0.4903], ["Si", 0.3864, 0.9619, 0.681], ["O", 0.8763, 0.805, 0.902], ["O", 0.0385, 0.5667, 0.4568], ["O", 0.1433, 0.446, 0.8736], ["O", 0.8127, 0.8758, 0.619], ["Zr", 0.5831, 0.1872, 0.6629], ["Si", 0.4263, 0.0504, 0.49], ["O", 0.0987, 0.2128, 0.883], ["O", 0.1858, 0.6126, 0.5905], ["O", 0.8159, 0.9763, 0.9705], ["O", 0.2118, 0.1832, 0.7553], ["O", 0.262, 0.3807, 0.7994], ["O", 0.2847, 0.6193, 0.8875], ["O", 0.6264, 0.6157, 0.4348], ["O", 0.4109, 0.3751, 0.8827], ["Zr", 0.96, 0.9856, 0.5164], ["O", 0.8635, 0.4002, 0.5756], ["O", 0.7226, 0.0216, 0.8983], ["Si", 0.133, 0.0504, 0.6617], ["O", 0.1665, 0.382, 0.7219], ["O", 0.4953, 0.9544, 0.7842], ["O", 0.7738, 0.4614, 0.9439], ["Zr", 0.2448, 0.4518, 0.5851], ["Zr", 0.6388, 0.8542, 0.5164], ["O", 0.9215, 0.8569, 0.5515], ["O", 0.725, 0.0939, 0.6586], ["O", 0.023, 0.9778, 0.8985], ["O", 0.4873, 0.4366, 0.4609], ["Zr", 0.781, 0.5507, 0.5625], ["O", 0.762, 0.0077, 0.5121], ["O", 0.5987, 0.3013, 0.7077], ["O", 0.5143, 0.0774, 0.5267], ["Zr", 0.8603, 0.9013, 0.7672], ["O", 0.241, 0.9547, 0.8614], ["O", 0.6982, 0.6538, 0.9686], ["Zr", 0.5771, 0.861, 0.8945], ["Zr", 0.8361, 0.965, 0.6687], ["O", 0.5273, 0.012, 0.4579], ["Si", 0.5258, 0.3957, 0.5897], ["O", 0.9669, 0.6284, 0.9454], ["O", 0.2448, 0.3496, 0.4508], ["Zr", 0.3922, 0.0059, 0.829], ["O", 0.4972, 0.7751, 0.4947], ["O", 0.2324, 0.463, 0.951], ["O", 0.3389, 0.9406, 0.4978], ["O", 0.1467, 0.8391, 0.5807], ["Si", 0.7365, 0.7195, 0.7315], ["Si", 0.9589, 0.6335, 0.7633], ["O", 0.6257, 0.1244, 0.984], ["O", 0.3648, 0.8932, 0.4135], ["O", 0.3514, 0.1537, 0.8958], ["O", 0.2775, 0.7343, 0.4641], ["O", 0.8574, 0.5486, 0.8721], ["O", 0.2344, 0.0211, 0.9554], ["O", 0.588, 0.2832, 0.7867], ["O", 0.8757, 0.6572, 0.597], ["O", 0.7345, 0.8028, 0.4687], ["Si", 0.8718, 0.4694, 0.8337], ["O", 0.4043, 0.8715, 0.718], ["Si", 0.0456, 0.3403, 0.8792], ["O", 0.0083, 0.9931, 0.6743], ["O", 0.6909, 0.1958, 0.5506], ["O", 0.539, 0.8866, 0.5677], ["O", 0.1155, 0.0321, 0.5394], ["O", 0.9974, 0.2165, 0.735], ["Si", 0.3106, 0.2562, 0.7791], ["O", 0.3252, 0.9915, 0.5786], ["O", 0.5499, 0.4884, 0.7561], ["O", 0.5312, 0.8357, 0.9485], ["Si", 0.7654, 0.1511, 0.5125], ["O", 0.9924, 0.396, 0.9206], ["O", 0.2448, 0.9751, 0.677], ["O", 0.7318, 0.2159, 0.4716], ["O", 0.0846, 0.6001, 0.7444], ["O", 0.0138, 0.144, 0.9623], ["O", 0.0828, 0.6746, 0.5247], ["O", 0.7185, 0.1771, 0.8392], ["O", 0.3619, 0.169, 0.8116], ["Si", 0.3573, 0.7966, 0.4982], ["O", 0.125, 0.3241, 0.5909], ["O", 0.7987, 0.8279, 0.7066], ["O", 0.3629, 0.1716, 0.4809], ["Si", 0.5389, 0.3473, 0.7474], ["Zr", 0.1251, 0.5731, 0.9223], ["Si", 0.7169, 0.2788, 0.8059], ["Si", 0.5011, 0.6134, 0.7392], ["O", 0.5444, 0.0231, 0.86], ["O", 0.0539, 0.4395, 0.5217], ["Zr", 0.3045, 0.4779, 0.852], ["O", 0.8096, 0.2427, 0.7726], ["O", 0.9826, 0.9533, 0.4608], ["O", 0.724, 0.7462, 0.5546], ["O", 0.4266, 0.8223, 0.8642], ["O", 0.8288, 0.2347, 0.9197], ["Zr", 0.2327, 0.5169, 0.7531], ["O", 0.2715, 0.6097, 0.8106], ["Si", 0.4426, 0.2579, 0.9084], ["O", 0.039, 0.8425, 0.9572], ["O", 0.8855, 0.3753, 0.4393], ["O", 0.4004, 0.3119, 0.7468], ["O", 0.1262, 0.132, 0.4354], ["Si", 0.5537, 0.1692, 0.5604], ["Zr", 0.7948, 0.6495, 0.9155], ["Si", 0.0111, 0.5668, 0.5038], ["O", 0.8354, 0.0449, 0.7285], ["O", 0.9371, 0.5459, 0.8002], ["O", 0.37, 0.5823, 0.7227], ["O", 0.4843, 0.295, 0.5539], ["O", 0.1551, 0.6424, 0.9824], ["O", 0.3058, 0.8561, 0.7949], ["O", 0.577, 0.2196, 0.8979], ["Si", 0.1829, 0.9775, 0.5775], ["O", 0.1315, 0.053, 0.6141], ["O", 0.6621, 0.7209, 0.8847], ["Si", 0.4555, 0.9595, 0.5959], ["O", 0.9722, 0.7726, 0.7756], ["Si", 0.1774, 0.7162, 0.5583], ["O", 0.3509, 0.8532, 0.9984], ["Si", 0.6448, 0.1179, 0.8745], ["Zr", 0.2666, 0.7648, 0.8495], ["O", 0.9312, 0.0476, 0.7923], ["O", 0.1485, 0.1839, 0.6786], ["Si", 0.1305, 0.2447, 0.7213], ["O", 0.6146, 0.6662, 0.7141], ["Si", 0.868, 0.3527, 0.942], ["O", 0.7241, 0.7921, 0.7735], ["O", 0.8708, 0.5738, 0.5128], ["O", 0.9071, 0.1697, 0.5239], ["Si", 0.4216, 0.8476, 0.7649], ["O", 0.4431, 0.2806, 0.956], ["O", 0.2987, 0.443, 0.5317], ["O", 0.4546, 0.0861, 0.6858], ["O", 0.4045, 0.4416, 0.6087]]}, "definitions": "The barrier for holes is the channel's valence edge less the insulator's, and that for electrons is the insulator's conduction edge less the channel's. By our own rule, the glass's valence edge passes over one filled level for every 20 anions, which in oxides usually puts it 0.2 to 0.7 eV under the highest, and with nitrogen can put it further. Its conduction edge passes over up to as many empty levels that are spread over fewer than ten atoms.", "run_times": ["r²SCAN and HSE06 on the channel's crystal in our DFT code (8 atoms): 44 s on 16 vCPUs (Intel Xeon).", "melt, quench and vibrations of the glass with PET-MAD, 6 runs (105 atoms): 914 to 1,838 s each on 4 vCPUs (AMD EPYC, Intel Xeon).", "r²SCAN relaxation of the glass in our DFT code, 6 runs (105 atoms): 167 to 313 s each on 16 vCPUs (AMD EPYC).", "levels of the glass in our DFT code, once with HSE06 and twice with dielectric-dependent PBE0, 6 runs (105 atoms): 193 to 270 s each on 16 vCPUs (AMD EPYC).", "melt and quench of the insulator on the channel with PET-MAD, 10 runs (239 atoms): 1,004 to 1,331 s each on 16 vCPUs (AMD EPYC).", "r²SCAN relaxation of the stack in our DFT code, 10 runs (239 atoms): 202 to 715 s each on 16 vCPUs (AMD EPYC, Intel Xeon)."]}